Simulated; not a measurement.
{"property": "adsorption energy", "adsorbate": "OH", "adsorbate_name": "hydroxyl radical", "adsorbate_formula": "HO", "surface": "a free sheet of graphene", "series": ["Adsorption of OHx on a free sheet of graphene, changing the number of H", "Adsorption of the radicals CH3, NH2, OH and F on a free sheet of graphene, changing the element", "Adsorption of OH on layered materials, changing the material"], "definition": "The energy of the slab with one adsorbate, less those of the relaxed clean slab and the free adsorbate, so that a negative one means binding. It has no zero-point, thermal or spin–orbit term.", "method": "Plane-wave PAW DFT, with a dipole correction and Gaussian smearing of 0.2 eV, extrapolated to none. r²SCAN+rVV10 relaxed the slabs at a cutoff of 570 eV with a shifted 3×3 mesh. rev-vdW-DF2 and RPBE-D3 are self-consistent single points on those structures, at 510 eV. D3 is the dftd3 library's, with zero damping for RPBE. The free adsorbate is in a box, at Γ with 0.01 eV of smearing. The DFT code's cutoffs are the middle of a smooth edge, and its single points have its search for lower electronic states. Its runs with the adsorbate are spin-polarised, with a free moment.", "slab": "The sheet has the bulk crystal's lattice, and one atom is held so that it can't drift. Its cell has 50 C, and one adsorbate on one side, which is 0.77 per nm².", "search": "The learned potential PET-MAD with D3 and another learned potential proposed poses from 208 starts and 24 further moves. DFT took a few steps in 6 trials, and went on to relax 3. The search was for the whole molecule, and didn't look for its reactions, whose products may lie much lower. Starts were put in contact, so a barrier may lie between the gas and a structure here.", "known_errors": "Against 9 measured energies of hydrocarbons, N₂ and CO on graphite or graphene, r²SCAN+rVV10 passed our check. It missed them by 0.01 eV on average (3% of their mean), and changes between like cases by 0.02 eV (7%). The other methods' errors in the energies were 6% in rev-vdW-DF2 and 6% in RPBE-D3. None of those adsorbates was a radical or a reactive fragment, so this case counts as unchecked. In 76 adsorptions of molecules on silicon and, less often, its oxide and nitride, mostly weak ones, the mean differences from our values corrected to CCSD(T) were 8% (0.05 eV) for r²SCAN+rVV10, 10% for rev-vdW-DF2, 12% for ωB97M-V, 15% for RPBE-D3 and 17% for HSE06-D3. In 70 random cases, two searches that were at least as thorough as this one differed by over 0.05 eV in five (by up to 1.2 eV, or about 50%), and in a sixth only one of them found a minimum with the molecule whole. So a lower structure is missed in a few per cent or more. In 25 cases, 1.3 to 2 times the area moved the energy by 0.02 eV on average (1%), and 0.19 at most. In 27 cases on nine crystalline faces, a slab half as thick again moved it by 0.01 eV on average (1%) and 0.08 at most, but on rutile TiO₂(110) the thickness moved it by up to 0.3 eV (12%).", "adsorption_energy_eV": {"r²SCAN+rVV10": -0.58, "rev-vdW-DF2": -0.86, "RPBE-D3": -0.59}, "agreement": "The 3 functionals agree on the sign. They span 0.28 eV, or 48% of r²SCAN+rVV10's value.", "in_r²SCAN+rVV10": {"geometry": {"about": "A bond here is a distance within 0.4 Å of the sum of two covalent radii, or 0.3 Å with H.", "binding": "Its O is bonded to 1 C of the surface.", "bonds_to_the_surface": {"adsorbate O to surface C (which had bonds to 3 C)": {"ang": [1.49], "bond_index_ICOBI": [0.84]}}, "height_of_its_lowest_O_over_the_outermost_C_ang": 2.01, "its_most_changed_bonds_free_and_adsorbed_ang": {"O–H": [[0.973, 0.966]]}, "largest_move_in_the_slab_but_for_H_ang": {"C": 0.52}, "shortest_distance_to_its_periodic_images_ang": 11.5}, "parts_of_the_energy_eV": {"straining_the_slab": 1.16, "straining_the_adsorbate": 0.0, "joining_the_two_in_those_shapes": -1.74}, "rVV10's_term_within_the_whole_eV": -0.09, "bader_charges_e": {"net_on_the_adsorbate's_atoms": -0.46, "at_its_closest_bonds_before_and_after": {"adsorbate O": [-0.56, -1.02], "surface C (which had bonds to 3 C)": [0.0, 0.45]}}, "dipole_of_the_free_adsorbate_debye": 1.64, "work_function_clean_and_covered_eV": [4.27, 4.62], "moments_muB": {"free_adsorbate": 1.0, "clean_slab": 0.0, "slab_with_the_adsorbate": 0.72, "of_which_on_the_adsorbate_by_hirshfeld": 0.05, "largest_on_an_atom_of_the_slab": {"C": 0.08}}, "vibrations": {"about": "Harmonic and unscaled. The slab is fixed but for atoms bonded to the adsorbate (unless 6.5 or more times as heavy as their partner), so some modes are partly the slab's. The zero-point change is with all of it fixed. The adsorbed list has only modes with over 12% of their kinetic energy on the adsorbate, so it may lack the C–O stretching against the surface, in which mostly the slab's lighter atom moves. Modes against the surface are rough, and those under 100 cm⁻¹ aren't listed.", "free_per_cm": [3716], "adsorbed_per_cm": [3742, 1291, 1020, 796, 463, 271, 262, 225], "change_of_zero_point_energy_on_adsorption_eV": 0.16}, "other_relaxed_structures": [{"binding": "No atom of it is within bonding distance of the surface, and it has no ordinary hydrogen bond.", "energy_from_the_same_zero_eV": -0.27}], "structure": {"about": "In Å, from the slab's nearest atom, with z along the outward normal.", "cell_ang": [[12.274, 0.0, 0.0], [-6.137, 10.629, 0.0], [0.0, 0.0, 17.0]], "adsorbate": ["O 0.07 -0.04 1.49", "H -0.72 0.42 1.81"], "nearest_atoms_of_the_slab": ["C 0.00 0.00 0.00", "C 1.25 -0.72 -0.39", "C 0.00 1.44 -0.38", "C -1.25 -0.72 -0.38", "C -1.22 2.13 -0.47", "C -2.46 -0.01 -0.47", "C -2.46 1.42 -0.47", "C 2.45 -0.01 -0.47", "C 1.23 -2.12 -0.47", "C 1.22 2.13 -0.46", "C -1.24 -2.12 -0.47", "C 2.45 1.42 -0.46", "C 0.00 -2.84 -0.47"]}}, "orbital_levels_from_the_vacuum_eV": {"about": "An empty level within 1.2 eV of the vacuum is left out.", "r²SCAN+rVV10": {"free_adsorbate": {"highest_filled": -7.69, "lowest_empty": -5.34}}}, "runs_below": "They are those on the slab with its adsorbate, and any that ran out of memory. The references' had like inputs, and are left out with their warnings. The first steps were stopped after six on purpose, which the DFT code can call a failure.", "run_times": ["relaxations with a learned potential, and not DFT (52 atoms): 10 s on one shared H100.", "search for poses with the learned potential PET-MAD-S 1.6.0 and D3 (52 atoms): 436 s on 16 vCPUs (AMD EPYC).", "r²SCAN+rVV10 first steps from several poses in the DFT code, 2 runs (52 atoms): 573 to 1,067 s each on 8 vCPUs (AMD EPYC).", "r²SCAN+rVV10 relaxation (52 atoms): 566 s on 8 vCPUs (AMD EPYC).", "r²SCAN+rVV10 forces at displaced structures, for vibrations, in the DFT code (52 atoms): 1,058 s on 8 vCPUs (AMD EPYC).", "r²SCAN+rVV10 single point, 2 runs (52 atoms): 188 to 456 s each on 8 vCPUs (AMD EPYC).", "rev-vdW-DF2 and RPBE single points (52 atoms): 194 s on 8 vCPUs (AMD EPYC)."]}